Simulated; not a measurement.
{"formula": "Ag2MgTiSe4", "space_group": "I-4", "property": "effective masses", "method": {"name": "r²SCAN+rVV10 without spin–orbit coupling or phonons, as the bare bands' conductivity masses, averaged over each edge's carriers at 300 K", "program": "The DFT code and BoltzTraP2 26.3.1", "known_error": "In our tests against HSE06 with spin–orbit coupling, r²SCAN's mean masses were 8% off for the electrons of 12 semiconductors and 13% off for the holes of nine, which were mostly too light."}, "notes": ["A carrier's mass is the harmonic mean over directions.", "The distance to the next band is the least at one k-point, among the states within 0.1 eV of the edge.", "Coordinates of k are in the reciprocal axes of the conventional cell.", "The remaining notes are on the crystal's structure and ground state.", "r²SCAN+rVV10 puts Cu's and Ag's filled d levels too high, so such a compound's gap is typically 0.6 to 1.1 eV too narrow, and can close."], "values": {"electron_mass_mₑ": 1.5, "electron_masses_by_direction_mₑ": {"in the ab plane": 1.2, "along c": 2.3}, "electron_density_of_states_mass_mₑ": 1.9, "effective_density_of_conduction_states_at_300_K_per_cm3": 6.7e+19, "conduction_bottom_at": "zone-boundary point k = (0, 0, 1)", "distance_to_the_next_conduction_band_eV": 0.05, "hole_mass_mₑ": 1.2, "hole_masses_by_direction_mₑ": {"in the ab plane": 1.1, "along c": 1.4}, "hole_density_of_states_mass_mₑ": 2.7, "effective_density_of_valence_states_at_300_K_per_cm3": 1.1e+20, "valence_top_at": "near k = (0.47, 0.03, 0)", "distance_to_the_next_valence_band_eV": 0.46}, "structure": {"cell": {"a": 5.984, "c": 11.459}, "sites": [["Ag", "2a", 0, 0, 0], ["Ag", "2c", 0, 0.5, 0.25], ["Mg", "2b", 0, 0, 0.5], ["Ti", "2d", 0, 0.5, 0.75], ["Se", "8g", 0.2267, 0.2622, 0.6303]], "relaxed_in": "r²SCAN+rVV10", "starting_structure": "a calculated one from the Alexandria database"}, "ground_state": {"method": "r²SCAN+rVV10", "program": "dft", "energy_above_hull_meV_per_atom": 90, "magnetic_order": "none"}, "run_times": {"this_property": ["r²SCAN+rVV10 single point with band energies (8 atoms, 4×4×4 k-mesh, bands at 39 k-points): 16 s on 4 vCPUs (AMD EPYC).", "r²SCAN+rVV10 single point with band energies, 4 runs (8 atoms, 4×4×4 k-mesh): from 11 s to 17 s (both of those: bands at 320 k-points) on 16 vCPUs (AMD EPYC), summing to 58 s.", "BoltzTraP2, band interpolation and Boltzmann transport (8 atoms, 4 bands, 527 irreducible k-points): 4 s on 4 vCPUs (AMD EPYC).", "Together these used 17 vCPU-minutes."]}}